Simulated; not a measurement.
{"formula": "TmZn3", "space_group": "Pnma", "property": "optical response and colour of a metal", "method": {"name": "r²SCAN", "program": "our DFT code", "known_error": "In our tests on 21 metals, its reflectance near 633 nm missed the measured one by 4 percentage points in the median, but by 19 to 28 in copper, TiN and AuAl₂, and in an earlier test by 38 in VN."}, "notes": ["The spectrum is that of independent particles, without local fields or spin–orbit coupling. The free electrons' damping isn't calculated, but taken as 0.1 eV. The transitions between bands are smeared by 0.1 eV, and their lifetimes, which would smooth peaks and dips, are left out.", "A reflectance is a flat surface's at normal incidence, and the colour is that of its mirror reflection in daylight. They and ε are means over polarisations. The film is free-standing and has that mean ε, and the sunlight is AM1.5G. The sphere is far smaller than the wavelength, and a value for a range is a mean over photon energy.", "The 4f electrons of Tm are held in the core, so every transition from or to them is missing.", "The lowest plasmon is taken as the first energy at which ε₁ rises through zero with an ε₂ under 2, or under 5 if that zero is sharp. The strongest peak of energy loss can lie far higher. Over 8 eV ε₁ often grazes zero, so the plasmon can be many eV wide, and another zero could have counted. Its energy hasn't been tested against measurement.", "The remaining notes are on the crystal's structure and ground state.", "Tm is calculated as trivalent, with its 4f electrons held in the core, so their moment and levels are left out. Its PAW file is pslibrary's, regenerated with an added f projector that was set by agreement with VASP."], "structure": {"cell": {"a": 6.591, "b": 4.274, "c": 9.872}, "sites": [["Tm", "4c", 0.2206, 0.25, 0.1631], ["Zn", "4c", 0.0809, 0.25, 0.8532], ["Zn", "4c", 0.2804, 0.25, 0.4569], ["Zn", "4c", 0.4618, 0.25, 0.896]], "relaxed_in": "r²SCAN", "starting_structure": "a calculated one from the Materials Project"}, "values": {"unscreened_plasma_energy_of_free_electrons_eV": 3.99, "least_unscreened_plasma_energy_over_polarisations_eV": 3.29, "polarisation_of_plasmon_and_onset": "along b", "lowest_plasmon_eV": 13.76, "interband_onset_eV": null, "reflectance_percent": {"450 nm": 56, "550 nm": 55, "633 nm": 58, "650 nm": 59}, "permittivity_at_633_nm": {"ε1": -3.7, "ε2": 20}, "interband_ε2": {"0.5 eV": 66, "0.75 eV": 40, "1 eV": 40, "1.25 eV": 32, "1.5 eV": 31, "2 eV": 20, "3 eV": 15, "5 eV": 6.8}, "plasmonic_quality_−ε1/ε2_at_633_nm": 0.18, "colour_CIELAB": {"L*": 79, "a*": 2, "b*": 0, "C*": 2}, "sunlight_absorbed_by_an_opaque_piece_percent": 39, "daylight_through_a_10_nm_film_percent": 22, "width_of_hyperbolic_range_eV": 0.0, "absorption_of_a_small_sphere_in_water_um2_per_um3": {"400 to 700 nm": 14, "700 to 1350 nm": 4.6}, "mean_interband_ε2_from_800_to_2500_nm": 39}, "ground_state": {"method": "r²SCAN", "program": "our DFT code", "energy_above_hull_meV_per_atom": 0, "magnetic_order_without_4f_moments": "none"}, "notes_on_the_results": {"notes": ["The free electrons' plasma energy is 3.99 eV (4.0 along a, 4.5 along b and 3.3 along c). The plasmon is given for light polarised along b, where the crystal conducts best. That polarisation's ε₁ first rises through zero at 0.88 eV, but with an ε₂ of 38 that is too damped to count as a plasmon. The lowest zero that is sharp, or has little loss, is the plasmon at 13.76 eV.", "For light polarised along b, the ε₂ of the transitions between bands is already over 1 at 0.3 eV, the lowest energy that is looked at, so no onset is given. A clear window, in which it stays under 1 just above the plasmon, is looked for only where the plasmon lies under 5 eV.", "At 633 nm, depending on the polarisation, it reflects 55% along a, 60% along b and 59% along c, a contrast of 5 points.", "The absorption of a small sphere of it in water has no strong, clear peak between 0.5 and 5 eV, but rises to 79 μm² per μm³ by 5 eV. The sphere's plasmon needs ε₁ near −3.5 and a small ε₂.", "From 2.13 eV to 3.35 eV, ε₁ is negative for one polarisation and positive for another, and that is the widest of several such stretches. But to count as hyperbolic it has to be larger in size than ε₂ in both, and no such range is 0.05 eV wide. Within that stretch it comes nearest at 2.40 eV, where ε is 3.2 + 19i along a, −2.2 + 12i along b and −9.0 + 25i along c."]}, "run_times": {"this_property": ["Our DFT code, r²SCAN single point with independent-particle optics (16 atoms, 210 k-points, 102 empty bands): 80 min on 4 vCPUs (Intel Xeon 6975P-C)."]}}